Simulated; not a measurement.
{"formula": "Ce4Tm11S22", "space_group": "C2/m", "property": "a calculation that gave no result", "of": {"calculation": "a calculation under pressure"}, "method": {"name": "a calculation under pressure, for the crystal as relaxed in r²SCAN", "program": "Our DFT code for the ground state"}, "notes": ["The remaining notes are on the crystal's structure and ground state.", "Tm is calculated as trivalent, with its 4f electrons held in the core, so their moment and levels are left out. Its PAW file is pslibrary's, regenerated with an added f projector that was set by agreement with VASP.", "r²SCAN leaves the 4f electron of trivalent Ce at the Fermi level, which can make an insulator a metal. A partly filled 4f shell has several states in r²SCAN, and a calculation can end in one that is up to 0.1 eV per atom above the lowest.", "r²SCAN can give a metal moments that are too large, or that the real one lacks, and can choose the wrong order."], "caution": "The crystal's structure or ground state is in some doubt; see the notes after the results.", "structure": {"cell": {"a": 38.855, "b": 3.922, "c": 11.272, "beta": 91.44}, "sites": [["Ce", "4i", 0.1048, 0, 0.0123], ["Ce", "4i", 0.3671, 0, 0.3492], ["Tm", "2a", 0, 0, 0], ["Tm", "4i", 0.0699, 0, 0.3608], ["Tm", "4i", 0.2027, 0, 0.9416], ["Tm", "4i", 0.2637, 0, 0.3525], ["Tm", "4i", 0.3421, 0, 0.6994], ["Tm", "4i", 0.4619, 0, 0.2698], ["S", "4i", 0.008, 0, 0.2403], ["S", "4i", 0.0872, 0, 0.753], ["S", "4i", 0.1351, 0, 0.4504], ["S", "4i", 0.1691, 0, 0.1514], ["S", "4i", 0.1897, 0, 0.6907], ["S", "4i", 0.255, 0, 0.1197], ["S", "4i", 0.2802, 0, 0.5901], ["S", "4i", 0.3497, 0, 0.092], ["S", "4i", 0.407, 0, 0.7862], ["S", "4i", 0.4442, 0, 0.4927], ["S", "4i", 0.4537, 0, 0.0307]], "relaxed_in": "r²SCAN", "starting_structure": "a calculated one from the Materials Project"}, "ground_state": {"method": "r²SCAN", "program": "our DFT code", "energy_above_hull_meV_per_atom": 0, "magnetic_order_without_the_4f_moments_of_Tm": "antiferromagnetic", "kind_of_order_is_decided_in_this_method": false}, "notes_on_the_results": {"notes": ["A strained cell's calculation didn't finish.", "The remaining notes are on the crystal's structure and ground state.", "The magnetic order is undecided, since the lowest states are too close to rank with confidence.", "The ground state's Fermi level lies about 0.8 eV above a gap of about 0.9 eV, with 5 electrons between them for every 37 atoms."]}, "run_times": {"this_calculation": ["Our DFT code, r²SCAN relaxation in a fixed cell, with its SCF unconverged, 5 runs (74 atoms, 60 k-points, spin-polarised): 95 min to 3.0 h each on 32 vCPUs (Intel Xeon), summing to 9.9 h.", "Our DFT code, r²SCAN relaxation in a fixed cell, out of memory, 4 runs (74 atoms, 60 k-points, spin-polarised): 5 to 9 s each on 32 vCPUs (Intel Xeon), summing to 27 s.", "Together these used 317 vCPU-hours."]}}